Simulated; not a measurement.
{"formula": "Y4Ni3Cu", "space_group": "Pmm2", "property": "plasma frequency and Fermi velocity", "method": {"name": "r²SCAN", "program": "The DFT code and BoltzTraP2 26.3.1", "known_error": "In our tests on 28 metals, its plasma frequencies missed the measured ones by 13% in the median and were mostly too high, most of all in the magnets Fe and FeSn, at 1.7 and 2.6 times the measured."}, "notes": ["BoltzTraP2 interpolated the bands from 560 irreducible k-points. The sums over the Fermi surface are at 300 K, without spin–orbit coupling. The plasma frequency is Drude's, unscreened. All electrons are taken to have one mean free path λ, which isn't calculated. Correlations that make electrons heavier are left out."], "structure": {"cell": {"a": 3.754, "b": 4.263, "c": 10.187}, "sites": [["Y", "1a", 0, 0, 0], ["Y", "1b", 0, 0.5, 0.2851], ["Y", "1c", 0.5, 0, 0.5023], ["Y", "1d", 0.5, 0.5, 0.774], ["Ni", "1a", 0, 0, 0.7106], ["Ni", "1b", 0, 0.5, 0.5696], ["Ni", "1c", 0.5, 0, 0.2096], ["Cu", "1d", 0.5, 0.5, 0.0723]], "relaxed_in": "r²SCAN", "starting_structure": "a calculated one from the Alexandria database"}, "values": {"plasma_frequency_eV": 4.0, "rms_fermi_velocity_1e5_m_per_s": 4.23, "resistivity_times_mean_free_path_1e-16_ohm_m2": 14.0, "lowest_plasma_frequency_eV": 2.55, "highest_plasma_frequency_eV": 4.95, "resistivity_times_mean_free_path_along_best_axis_1e-16_ohm_m2": 9.34, "resistivity_times_mean_free_path_along_worst_axis_1e-16_ohm_m2": 34.8}, "ground_state": {"method": "r²SCAN", "program": "dft", "energy_above_hull_meV_per_atom": 3, "magnetic_order": "none"}, "notes_on_the_results": {"notes": ["The plasma frequency is 4.95 eV along b, 4.12 along a and 2.55 along c, with a root mean square of 4.00. On their own k-mesh, these sums have 0.70 states per eV and atom at the Fermi level.", "The resistivity times λ is 9.34 × 10⁻¹⁶ Ω m² along b, 12.6 along a and 34.8 along c, with a harmonic mean of 14.0."]}, "run_times": {"this_property": ["r²SCAN single point with band energies (8 atoms, 288 k-points, bands at 90 k-points): 23 s on 4 vCPUs (AMD EPYC).", "r²SCAN single point with band energies, 4 runs (8 atoms, 288 k-points): from 9 s (bands at 231 k-points) to 21 s (bands at 320 k-points) on 16 vCPUs (AMD EPYC), summing to 62 s.", "BoltzTraP2, band interpolation and Boltzmann transport, 3 runs (8 atoms, 6 bands): from 4 s (90 irreducible k-points) to 7 s (560 irreducible k-points) on 4 vCPUs (AMD EPYC), summing to 17 s.", "Together these used 19 vCPU-minutes."]}}